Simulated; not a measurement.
{"formula": "TaVO5", "space_group": "P4/n", "property": "surface energy and band edges", "of": {"face": "(0 0 1)", "termination": "O (out of 5 O), with Ta at 1.82 Å, 4 O (out of 5 O) at 2.03 Å and 2 V at 2.97 Å beneath it as cut"}, "method": {"name": "r²SCAN on a slab, with HSE06 for the band edges that are marked so", "program": "dft", "known_error": "In our tests on ten faces, ionisation energies were on average 0.4 eV off in HSE06 and 0.8 in r²SCAN, and up to 1.1 and 1.7 too low (MgO), and seven faces' affinities 0.3 and 0.4 eV off on average, and up to 0.9 and 1.2; the surface energy is untested."}, "notes": ["The band edges are the crystal's own, and leave out the face's states in the gap.", "The cut isn't flat, but goes round some atoms.", "The cut breaks 4.4 Ta–O (2.17 Å) bonds per nm², for the two new faces together.", "The slab is bare and stoichiometric. A learned potential (PET-OMat) chose its cut and starting positions, from which r²SCAN relaxed it, with its middle held. A reconstruction may have been missed.", "The values leave out spin–orbit coupling.", "The remaining notes are on the crystal's structure and ground state.", "In our tests on thirteen oxides of pentavalent V, the gap in r²SCAN was from 13% narrower than the measured one to 30% wider, and more often wider."], "caution": "Some of these results are doubtful; see the notes after them.", "structure": {"origin_choice": 2, "cell": {"a": 6.749, "c": 3.989}, "sites": [["Ta", "2c", 0.25, 0.25, 0.2886], ["V", "2a", 0.25, 0.75, 0], ["O", "2c", 0.25, 0.25, 0.7442], ["O", "8g", 0.0417, 0.719, 0.7636]], "relaxed_in": "r²SCAN", "starting_structure": "a calculated one from the Open Quantum Materials Database", "slab": {"atoms": 70, "thickness_A": 19.9, "surface_cell": {"a": 6.75, "b": 6.75, "gamma": 90.0}}}, "values": {"surface_energy_J_per_m2": 0.53, "ionisation_energy_eV": 9.24, "electron_affinity_eV": 6.93, "ionisation_energy_hse06_eV": 10.05, "electron_affinity_hse06_eV": 6.73, "gap_at_face_eV": 2.12, "filled_surface_states_above_valence_top_eV": 0.18, "tensile_surface_stress_averaged_over_directions_N_per_m": 1.1, "outer_atoms_move_out_from_slab_middle_A": {"O": 0.17}}, "ground_state": {"method": "r²SCAN", "program": "dft", "energy_above_hull_meV_per_atom": 26, "magnetic_order": "none"}, "notes_on_the_results": {"notes": ["The surface stress isn't converged with thickness: a thinner slab gives 0.9 N/m.", "The remaining notes are on the crystal's structure and ground state.", "The crystal lies 26 meV per atom above another structure of this formula, a measured one (COD 1001386) in space group Pnma."]}, "run_times": {"this_property": ["The learned potential PET-OMat, first guess at the structure, which DFT may not use (14 atoms): 10 s on 4 vCPUs (Intel Xeon).", "The learned potential PET-OMat, screening and relaxations of candidate slabs, 3 runs (at most 128 atoms): from 89 s (1 face) to 12 min (13 faces) on 16 vCPUs (AMD EPYC), summing to 17 min.", "r²SCAN relaxation in a fixed cell, 6 runs (cell with vacuum): from 14 s (28 atoms, 15 k-points, 7 steps) to 44 s (70 atoms, 9 k-points, 7 steps) on 16 vCPUs (AMD EPYC), summing to 2.6 min.", "r²SCAN single point, 7 runs: from 6 s (14 atoms, 63 k-points) to 24 s (42 atoms, 4 k-points, cell with vacuum) on 4 vCPUs (AMD EPYC), summing to 1.7 min.", "r²SCAN single point, 5 runs (cell with vacuum): from 9 s (28 atoms, 18 k-points) to 22 s (70 atoms, 9 k-points) on 16 vCPUs (AMD EPYC), summing to 71 s.", "r²SCAN single point with band energies, 3 runs (cell with vacuum): from 22 s (70 atoms, 9 k-points, bands at 11 k-points) to 48 s (70 atoms, 9 k-points, bands at 20 k-points) on 16 vCPUs (AMD EPYC), summing to 1.7 min.", "r²SCAN single point with band energies, 2 runs (14 atoms, 54 k-points, bands at 1 k-point): 5 to 6 s each on 4 vCPUs (AMD EPYC).", "HSE06 single point with band energies (14 atoms, 54 k-points, bands at 3 k-points): 17 s on 16 vCPUs (AMD EPYC).", "HSE06 single point, 3 runs (cell with vacuum): from 22 s to 39 s (both of those: 42 atoms, 4 k-points) on 16 vCPUs (AMD EPYC), summing to 84 s.", "Together these used 6.6 vCPU-hours.", "These runs were for 3 cuts of its faces together."]}}